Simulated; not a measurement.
{"material": "Cu(111) on TaN-ended TaN(10−11) (tungsten carbide structure)", "family": "metal films on conducting carbides and nitrides", "design": {"metal": "Cu(111)", "substrate": "theta-TaN(10-11):TaN"}, "interface": "Cu(111) on TaN-ended TaN(10−11) (tungsten carbide structure)", "metal_structure": "fcc", "model": "A clean film on a clean face, at 0 K. It is strained to a common cell with at least six of its atoms to a layer, and never to a smaller one or a multiple of that, even where the two lattices match, so it usually meets the face at many different sites. The work of adhesion is the work to part them, or twice the metal's surface energy if that is less. The contact angle follows from it by the Young–Dupré equation.", "method": "r²SCAN+rVV10 with PAW at 450 eV, in the DFT code. The learned potential PET-MAD searched for the face's reconstruction and the film's placing, and DFT relaxed the lowest that it found, with the ceramic's lower half held and the film's outer layers rigid. There is no dipole correction. Each material's crystal and surface energy, and an insulator's band edges, were calculated once beforehand, and aren't among this design's timed runs.", "check_against_measurements": {"summary": "The work of adhesion was compared with published wetting, mostly read at second hand (Samsonov 1980, Xiao 1996, Nicholas 1998, Frage 2002, and others). Nearly all is of liquid drops, whose works were divided by 0.78, the median ratio of the liquids' measured tensions to the calculated surface energies. Only six pairs on these crystals were scored, too few for a verdict. Changes between Ag, Cu, Co and Ni on TiN were 0.89 J/m² off, against 1.68 for predicting none. The one change of substrate was 2.7 J/m² off, against a single doubtful angle for Co on ZrN, so the least change is supported only for a change of metal. On TiN and TiC, Ag, Cu, Co and Sn came out 0.5 to 1.2 J/m² too high. Pairs that reacted in the laboratory or were disputed were left out, though some are allowed here, such as Co on TiC. The angle was not scored, and the height is unchecked. Those six are all on the rock salt structure. Two that were found later, Cu on Mo₂C and Ag on Ti₂SnC, were missed by 0.1 and 0.2 J/m². The second was calculated to wet fully, so its value is just twice silver's surface energy. The other structures are unchecked, as are films of Sb, Bi and compounds.", "properties": {"work of adhesion": {"bar": "missed, with an error in a change of 1.30 J/m² where at most 0.45 was allowed, on 4 independent changes where 8 were needed", "least_change_taken_as_resolved": "1.5 J/m²"}}}, "warnings": ["This face's ending names its highest atoms, or an ionic crystal's highest cation, which needn't make up its whole outer plane."], "work_of_adhesion_J_per_m2": 2.69, "work_to_part_J_per_m2": 2.69, "work_to_part_before_sides_relax_J_per_m2": 3.05, "work_to_part_by_PET_MAD_J_per_m2": 2.33, "given_back_as_sides_relax_J_per_m2": {"film": 0.25, "ceramic": 0.1}, "contact_angle_degrees": 63, "metal_surface_energy_J_per_m2": 1.85, "ceramic_surface_energy_mean_of_both_faces_J_per_m2": 3.71, "first_layer_above_highest_ceramic_atom_angstrom": 2.07, "first_layer_to_nearest_ceramic_atom": {"Cu–N": {"least_angstrom": 2.01, "mean_angstrom": 2.51, "film_atoms": 12, "film_atoms_near_the_least": 6, "near_means_within_angstrom": 0.35}, "Cu–Ta": {"least_angstrom": 2.54, "mean_angstrom": 2.71, "film_atoms": 12, "film_atoms_near_the_least": 11, "near_means_within_angstrom": 0.35}}, "in_the_top_angstrom_of_a_cell_of_the_bare_face": "1 N and 1 Ta", "area_angstrom2": 67.5, "film_principal_strains": [0.0163, 0.0077], "angle_as_laid_between_film_shortest_in_plane_bond_and_face_shortest_repeat_degrees": 30.2, "k_mesh": [3, 3, 1], "crystals": ["TaN is indexed in P-6m2, with a = 2.930 Å, c = 2.880 Å, as DFT relaxed it. It started from the Crystallography Open Database's entry 1538016, which PET-MAD relaxed first."], "structure_relaxed_by_PET_MAD": {"cell_angstrom": [[7.172, 2.737, 0.0], [-3.134, 8.212, 0.0], [0.0, 0.0, 27.12]], "elements": ["N", "N", "N", "N", "N", "N", "Ta", "Ta", "Ta", "Ta", "Ta", "Ta", "N", "N", "N", "N", "N", "N", "Ta", "Ta", "Ta", "Ta", "Ta", "Ta", "N", "N", "N", "N", "N", "N", "Ta", "Ta", "Ta", "Ta", "Ta", "Ta", "N", "N", "N", "N", "N", "N", "Ta", "Ta", "Ta", "Ta", "Ta", "Ta", "N", "N", "N", "N", "N", "N", "Ta", "Ta", "Ta", "Ta", "Ta", "Ta", "Cu", "Cu", "Cu", "Cu", "Cu", "Cu", "Cu", "Cu", "Cu", "Cu", "Cu", "Cu", "Cu", "Cu", "Cu", "Cu", "Cu", "Cu", "Cu", "Cu", "Cu", "Cu", "Cu", "Cu", "Cu", "Cu", "Cu", "Cu", "Cu", "Cu", "Cu", "Cu", "Cu", "Cu", "Cu", "Cu", "Cu", "Cu", "Cu", "Cu", "Cu", "Cu", "Cu", "Cu", "Cu", "Cu", "Cu", "Cu"], "positions_angstrom": [[-1.076, 5.853, 13.282], [3.004, 5.837, 13.322], [-0.063, 3.113, 13.292], [4.038, 3.127, 13.322], [1.009, 0.397, 13.277], [1.989, 8.599, 13.272], [1.046, 6.691, 13.126], [5.174, 6.677, 13.134], [2.078, 3.933, 13.165], [6.219, 3.944, 13.128], [3.147, 1.184, 13.127], [4.113, 9.413, 13.154], [0.027, 7.851, 11.512], [4.135, 7.846, 11.524], [1.062, 5.112, 11.521], [5.163, 5.107, 11.52], [2.108, 2.373, 11.521], [6.222, 2.381, 11.522], [-0.98, 5.898, 11.186], [3.121, 5.893, 11.202], [0.056, 3.159, 11.186], [4.164, 3.162, 11.201], [1.11, 0.426, 11.185], [2.092, 8.64, 11.188], [-1.994, 7.079, 9.587], [2.118, 7.078, 9.593], [-0.948, 4.341, 9.59], [3.159, 4.342, 9.595], [0.096, 1.606, 9.59], [4.206, 1.607, 9.592], [0.07, 7.867, 9.279], [4.179, 7.867, 9.279], [1.115, 5.13, 9.279], [5.224, 5.13, 9.279], [2.16, 2.392, 9.279], [6.268, 2.392, 9.279], [0.121, 6.318, 7.664], [4.23, 6.318, 7.664], [1.166, 3.58, 7.664], [5.274, 3.58, 7.664], [-0.923, 9.055, 7.664], [3.185, 9.055, 7.664], [-1.943, 7.097, 7.373], [2.165, 7.097, 7.373], [-0.899, 4.36, 7.373], [3.21, 4.36, 7.373], [0.146, 1.623, 7.373], [1.12, 9.835, 7.373], [-1.858, 5.562, 5.837], [2.251, 5.562, 5.837], [-0.813, 2.825, 5.837], [3.295, 2.825, 5.837], [-2.902, 8.299, 5.837], [1.206, 8.299, 5.837], [0.141, 6.325, 5.5], [4.25, 6.325, 5.5], [1.186, 3.588, 5.5], [5.294, 3.588, 5.5], [-0.903, 9.062, 5.5], [3.205, 9.062, 5.5], [3.699, 16.315, 15.208], [4.13, 18.775, 15.489], [5.291, 12.102, 15.218], [5.642, 14.63, 15.66], [6.138, 17.051, 15.498], [6.438, 19.661, 15.291], [7.632, 13.174, 15.526], [8.18, 15.608, 15.022], [1.278, 15.4, 15.563], [1.708, 17.827, 15.668], [2.921, 11.173, 15.541], [3.306, 13.764, 15.417], [2.794, 15.144, 17.484], [3.205, 17.631, 17.547], [4.345, 11.049, 17.561], [4.708, 13.487, 17.537], [5.12, 16.054, 17.534], [5.593, 18.539, 17.489], [6.696, 11.946, 17.479], [7.158, 14.482, 17.558], [7.561, 16.928, 17.524], [0.733, 16.717, 17.567], [9.095, 12.822, 17.522], [2.324, 12.624, 17.442], [1.824, 13.993, 19.564], [2.236, 16.502, 19.564], [3.391, 9.887, 19.564], [3.803, 12.396, 19.564], [4.215, 14.906, 19.564], [4.627, 17.415, 19.564], [5.782, 10.8, 19.564], [6.194, 13.309, 19.564], [6.606, 15.818, 19.564], [7.017, 18.327, 19.564], [8.172, 11.712, 19.564], [8.584, 14.221, 19.564], [3.692, 16.274, 21.62], [4.104, 18.783, 21.62], [5.26, 12.168, 21.62], [5.671, 14.678, 21.62], [6.083, 17.187, 21.62], [6.495, 19.696, 21.62], [7.65, 13.081, 21.62], [8.062, 15.59, 21.62], [1.302, 15.362, 21.62], [1.714, 17.871, 21.62], [2.869, 11.256, 21.62], [3.281, 13.765, 21.62]]}, "structure_relaxed_by_DFT": {"cell_angstrom": [[7.172, 2.737, 0.0], [-3.134, 8.212, 0.0], [0.0, 0.0, 27.12]], "elements": ["N", "N", "N", "N", "N", "N", "Ta", "Ta", "Ta", "Ta", "Ta", "Ta", "N", "N", "N", "N", "N", "N", "Ta", "Ta", "Ta", "Ta", "Ta", "Ta", "N", "N", "N", "N", "N", "N", "Ta", "Ta", "Ta", "Ta", "Ta", "Ta", "N", "N", "N", "N", "N", "N", "Ta", "Ta", "Ta", "Ta", "Ta", "Ta", "N", "N", "N", "N", "N", "N", "Ta", "Ta", "Ta", "Ta", "Ta", "Ta", "Cu", "Cu", "Cu", "Cu", "Cu", "Cu", "Cu", "Cu", "Cu", "Cu", "Cu", "Cu", "Cu", "Cu", "Cu", "Cu", "Cu", "Cu", "Cu", "Cu", "Cu", "Cu", "Cu", "Cu", "Cu", "Cu", "Cu", "Cu", "Cu", "Cu", "Cu", "Cu", "Cu", "Cu", "Cu", "Cu", "Cu", "Cu", "Cu", "Cu", "Cu", "Cu", "Cu", "Cu", "Cu", "Cu", "Cu", "Cu"], "positions_angstrom": [[-1.094, 5.819, 13.267], [2.972, 5.832, 13.304], [-0.088, 3.1, 13.286], [4.01, 3.114, 13.308], [0.981, 0.403, 13.26], [1.969, 8.587, 13.248], [1.058, 6.696, 13.098], [5.183, 6.68, 13.108], [2.105, 3.941, 13.132], [6.23, 3.94, 13.101], [3.158, 1.185, 13.1], [4.131, 9.419, 13.129], [0.026, 7.849, 11.497], [4.134, 7.847, 11.512], [1.06, 5.107, 11.51], [5.16, 5.104, 11.507], [2.106, 2.373, 11.511], [6.222, 2.377, 11.51], [-0.984, 5.896, 11.177], [3.115, 5.893, 11.191], [0.051, 3.155, 11.187], [4.161, 3.156, 11.192], [1.108, 0.422, 11.173], [2.09, 8.638, 11.173], [-1.987, 7.081, 9.585], [2.123, 7.081, 9.588], [-0.943, 4.343, 9.588], [3.165, 4.343, 9.592], [0.101, 1.607, 9.587], [4.212, 1.609, 9.588], [0.07, 7.867, 9.279], [4.179, 7.867, 9.279], [1.115, 5.13, 9.279], [5.224, 5.13, 9.279], [2.16, 2.392, 9.279], [6.268, 2.392, 9.279], [0.121, 6.318, 7.664], [4.23, 6.318, 7.664], [1.166, 3.58, 7.664], [5.274, 3.58, 7.664], [-0.923, 9.055, 7.664], [3.185, 9.055, 7.664], [-1.943, 7.097, 7.373], [2.165, 7.097, 7.373], [-0.899, 4.36, 7.373], [3.21, 4.36, 7.373], [0.146, 1.623, 7.373], [1.12, 9.835, 7.373], [-1.858, 5.562, 5.837], [2.251, 5.562, 5.837], [-0.813, 2.825, 5.837], [3.295, 2.825, 5.837], [-2.902, 8.299, 5.837], [1.206, 8.299, 5.837], [0.141, 6.325, 5.5], [4.25, 6.325, 5.5], [1.186, 3.588, 5.5], [5.294, 3.588, 5.5], [-0.903, 9.062, 5.5], [3.205, 9.062, 5.5], [3.693, 16.335, 15.158], [4.144, 18.78, 15.443], [5.299, 12.07, 15.175], [5.632, 14.619, 15.604], [6.139, 17.026, 15.443], [6.451, 19.653, 15.206], [7.617, 13.167, 15.48], [8.198, 15.591, 15.081], [1.27, 15.408, 15.526], [1.705, 17.817, 15.63], [2.927, 11.15, 15.503], [3.312, 13.766, 15.349], [2.801, 15.148, 17.409], [3.203, 17.636, 17.48], [4.348, 11.046, 17.495], [4.704, 13.473, 17.462], [5.11, 16.051, 17.463], [5.601, 18.537, 17.408], [6.695, 11.945, 17.422], [7.158, 14.492, 17.477], [7.56, 16.924, 17.456], [0.728, 16.714, 17.51], [9.086, 12.814, 17.454], [2.324, 12.624, 17.379], [1.82, 13.993, 19.486], [2.232, 16.502, 19.486], [3.387, 9.887, 19.486], [3.799, 12.396, 19.486], [4.211, 14.905, 19.486], [4.623, 17.414, 19.486], [5.778, 10.799, 19.486], [6.19, 13.308, 19.486], [6.602, 15.818, 19.486], [7.014, 18.327, 19.486], [8.169, 11.712, 19.486], [8.58, 14.221, 19.486], [3.689, 16.274, 21.542], [4.1, 18.783, 21.542], [5.256, 12.168, 21.542], [5.668, 14.677, 21.542], [6.079, 17.186, 21.542], [6.491, 19.695, 21.542], [7.646, 13.08, 21.542], [8.058, 15.589, 21.542], [1.298, 15.361, 21.542], [1.71, 17.87, 21.542], [2.865, 11.255, 21.542], [3.277, 13.765, 21.542]]}, "run_times": ["search of a film's placings with PET-MAD (108 atoms): 57 s on 16 vCPUs (Intel Xeon).", "r²SCAN+rVV10 relaxation of a slab, 5 runs (48 to 108 atoms): 26 to 335 s each on 16 vCPUs (AMD EPYC, Intel Xeon)."]}